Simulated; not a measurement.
{"material": "amorphous Nb₅₅Si₃₈Bi₇ oxide", "family": "optical oxide films and glasses", "design": {"base": "Nb", "second": "Bi", "second_percent": 7, "third": "Si", "third_percent": 38, "fourth": null, "fourth_percent": 0}, "nominal_atomic_percent": {"Bi": 2.16, "Nb": 16.98, "O": 69.14, "Si": 11.73}, "method": "One cell of this glass, which learned potentials quenched from the melt and DFT then relaxed. One cell's values scatter about the glass's. Springs kept the hot anions from pairing. So fast a quench leaves more disorder than a real glass has, and the composition may really crystallise or unmix. VASP then calculated the cells in r²SCAN+rVV10 at one k-point, without spin. A cell counts as relaxed if no force is over 0.15 eV/Å. A learned potential proposes how the ions follow a strain or a field, and directions in which it slides are pinned. That can leave one cell's modulus a fifth too high. The moduli are Voigt's averages, an upper bound. Neighbours are counted within 1.32 times the cation's usual distance to its three nearest anions, and their means are over the cations. The mean bond length averages each kind of bond's median. The formation energy is from the elements' crystals and molecules, whose runs had their own cutoff and k-meshes, with no correction. The electrons' responses are plain r²SCAN's. The spectrum is of independent electrons on a finer mesh, with the empty bands raised by HSE06's shift. Tauc's line is fitted where α is 30,000 to 200,000 per cm, and no gap is given where it ends well below the cells' lowest transitions. The index is at 633 nm, from ε∞ in a finite field, with that spectrum's dispersion.", "check_against_measurements": {"summary": "Against measurements on dense films and bulk glasses of oxides and oxynitrides, this method's mean error, and its root-mean-square error in a change, were: density 1% low and 5% (45 cases); Young's modulus 18% low and 21% (29 cases); index 1% high and 3% (34 cases); dielectric constant κ 3% low and 37% (76 cases); Tauc gap 13% low and 23% (31 cases, and 1 with no value). Over amorphous materials of all sorts, they were 1% high and 2% for 50 bond lengths, and 1% high and 13% for 53 coordination numbers. No formation energy or thermal conductivity was compared.", "properties": {"density": {"bar": "met", "least_change_taken_as_resolved": "12%"}, "Young's modulus": {"bar": "missed, with an error in a change of 21% (23% among films), against a bar of 11% and 64% for predicting no change", "least_change_taken_as_resolved": "26%"}, "refractive index": {"bar": "missed, with an error in a change of 4.1% among films, against a bar of 3.5% and 19% for predicting no change", "least_change_taken_as_resolved": "7%"}, "dielectric constant κ": {"bar": "missed, with an error in a change of 37% (45% among films), against a bar of 15% and 90% for predicting no change", "least_change_taken_as_resolved": "57%"}, "Tauc gap": {"bar": "missed, with an error in a change of 23%, against a bar of 9% and 39% for predicting no change", "least_change_taken_as_resolved": "26%"}, "mean bond length": {"bar": "missed, with an error in a change of 2.7% among films, against a bar of 2% and 22% for predicting no change", "least_change_taken_as_resolved": "4%"}, "mean coordination number": {"bar": "missed, with an error in a change of 13% (15% among films), against a bar of 10% and 69% for predicting no change", "least_change_taken_as_resolved": "17%"}}}, "atoms_in_the_cell": {"Bi": 2, "Nb": 16, "O": 67, "Si": 12}, "density_g_per_cm3": 3.634, "youngs_modulus_gpa": 62.951, "mean_coordination": 4.667, "mean_bond_length_angstrom": 1.849, "formation_energy_ev_per_atom": -2.796, "static_dielectric_constant": 10.982, "refractive_index": 1.88, "tauc_gap_ev": 4.418, "bulk_modulus_gpa": 35.809, "shear_modulus_gpa": 26.078, "electronic_dielectric_constant": 3.399, "hse06_gap_between_levels_at_gamma_ev": 4.267, "failures": [], "structure_from_the_learned_potential": {"cubic_cell_side_angstrom": 11.473, "positions_angstrom": {"Bi": [[9.357, 8.363, 1.798], [1.04, 1.322, 7.559]], "Nb": [[1.237, 1.6, 11.008], [1.437, 9.884, 0.911], [8.429, 4.958, 1.328], [5.529, 10.457, 9.135], [8.86, 6.169, 9.449], [9.892, 8.646, 6.942], [3.229, 3.666, 1.888], [1.435, 1.383, 3.348], [5.657, 0.822, 0.845], [3.591, 2.485, 5.679], [10.308, 4.266, 6.685], [7.13, 2.558, 5.508], [3.96, 10.52, 6.341], [1.65, 6.426, 8.216], [0.0, 4.747, 3.239], [5.549, 5.426, 10.848]], "O": [[4.863, 8.897, 9.789], [11.052, 2.643, 6.83], [3.52, 4.475, 0.111], [8.375, 9.678, 6.418], [10.984, 1.428, 0.417], [0.211, 8.031, 8.257], [10.387, 5.274, 1.894], [6.533, 4.602, 0.688], [4.573, 4.672, 2.786], [8.977, 4.949, 11.08], [4.51, 2.1, 1.19], [5.683, 10.972, 2.159], [10.011, 9.589, 9.407], [8.961, 11.286, 11.244], [0.428, 11.413, 4.227], [6.44, 4.142, 4.545], [10.893, 10.369, 1.273], [7.9, 9.593, 2.575], [3.139, 9.152, 0.287], [4.294, 8.852, 5.521], [5.439, 8.621, 3.175], [2.68, 6.706, 6.894], [10.048, 7.516, 5.676], [1.878, 2.317, 1.294], [0.171, 2.732, 3.233], [7.257, 1.702, 1.087], [9.311, 0.756, 2.271], [4.206, 0.522, 5.34], [2.882, 2.393, 10.209], [4.804, 4.282, 9.521], [4.584, 6.95, 11.373], [5.472, 2.465, 6.35], [8.034, 6.629, 1.935], [1.009, 8.832, 4.643], [1.81, 4.675, 2.46], [0.631, 6.448, 3.811], [0.202, 5.393, 7.327], [10.45, 4.632, 4.834], [2.21, 4.825, 9.201], [5.994, 10.461, 7.154], [0.395, 2.108, 9.43], [9.287, 4.82, 8.334], [3.186, 2.352, 3.475], [1.779, 1.761, 5.268], [8.781, 7.538, 8.196], [5.237, 6.493, 4.662], [3.073, 7.51, 3.597], [8.45, 3.521, 6.305], [8.672, 3.408, 2.432], [8.506, 8.663, 11.356], [6.915, 6.161, 9.845], [2.619, 7.488, 9.629], [7.318, 1.667, 3.774], [1.139, 8.408, 2.093], [11.053, 10.152, 6.429], [1.632, 11.321, 10.88], [7.408, 10.198, 9.452], [2.841, 2.542, 7.353], [6.551, 10.466, 4.655], [3.869, 10.921, 8.214], [2.094, 10.552, 6.164], [1.912, 11.259, 2.128], [5.373, 0.265, 10.509], [3.866, 4.304, 5.247], [0.604, 8.88, 10.903], [10.438, 6.976, 10.232], [7.685, 0.804, 6.255]], "Si": [[4.499, 7.857, 4.245], [5.069, 4.93, 4.32], [7.247, 10.753, 6.09], [10.053, 0.231, 0.923], [3.263, 3.925, 10.007], [8.716, 9.934, 10.378], [3.668, 8.105, 10.657], [11.114, 8.39, 9.757], [6.446, 9.881, 3.153], [0.722, 10.253, 5.304], [8.184, 1.883, 2.452], [1.485, 7.777, 3.542]]}}, "structure_relaxed_by_dft": {"cubic_cell_side_angstrom": 11.482, "positions_angstrom": {"Bi": [[9.427, 8.349, 1.767], [1.034, 1.273, 7.549]], "Nb": [[1.221, 1.592, 11.03], [1.428, 9.871, 0.916], [8.407, 4.982, 1.373], [5.528, 10.51, 9.121], [8.863, 6.17, 9.473], [9.898, 8.642, 6.944], [3.221, 3.664, 1.882], [1.418, 1.382, 3.355], [5.694, 0.847, 0.836], [3.599, 2.479, 5.675], [10.31, 4.261, 6.715], [7.135, 2.552, 5.513], [3.967, 10.534, 6.322], [1.64, 6.443, 8.231], [11.472, 4.763, 3.253], [5.549, 5.425, 10.864]], "O": [[4.862, 8.956, 9.801], [11.071, 2.643, 6.835], [3.53, 4.481, 0.112], [8.379, 9.667, 6.419], [10.983, 1.418, 0.439], [0.197, 8.051, 8.261], [10.382, 5.351, 1.939], [6.531, 4.619, 0.714], [4.553, 4.669, 2.795], [8.983, 5.0, 11.142], [4.52, 2.093, 1.243], [5.801, 10.981, 2.118], [10.0, 9.605, 9.418], [8.942, 11.29, 11.259], [0.392, 11.429, 4.228], [6.447, 4.144, 4.552], [10.878, 10.363, 1.277], [7.99, 9.581, 2.615], [3.128, 9.159, 0.292], [4.315, 8.876, 5.493], [5.487, 8.632, 3.149], [2.642, 6.72, 6.883], [10.071, 7.514, 5.671], [1.892, 2.264, 1.336], [0.161, 2.74, 3.254], [7.274, 1.768, 1.076], [9.296, 0.758, 2.278], [4.214, 0.518, 5.308], [2.874, 2.397, 10.24], [4.833, 4.245, 9.543], [4.588, 6.967, 11.358], [5.472, 2.448, 6.354], [8.033, 6.65, 1.981], [0.998, 8.849, 4.608], [1.777, 4.663, 2.402], [0.689, 6.424, 3.851], [0.184, 5.393, 7.372], [10.476, 4.642, 4.863], [2.248, 4.85, 9.21], [5.991, 10.467, 7.137], [0.4, 2.087, 9.44], [9.281, 4.801, 8.374], [3.161, 2.382, 3.514], [1.778, 1.711, 5.279], [8.809, 7.531, 8.211], [5.237, 6.504, 4.641], [3.092, 7.563, 3.557], [8.463, 3.512, 6.316], [8.717, 3.424, 2.463], [8.486, 8.662, 11.354], [6.923, 6.15, 9.872], [2.624, 7.53, 9.617], [7.303, 1.686, 3.77], [1.106, 8.368, 2.07], [11.058, 10.151, 6.432], [1.623, 11.324, 10.904], [7.403, 10.21, 9.434], [2.826, 2.514, 7.348], [6.579, 10.479, 4.638], [3.862, 10.952, 8.2], [2.094, 10.55, 6.144], [1.894, 11.229, 2.15], [5.406, 0.302, 10.508], [3.878, 4.304, 5.266], [0.586, 8.901, 10.909], [10.443, 6.991, 10.256], [7.697, 0.798, 6.251]], "Si": [[4.525, 7.881, 4.213], [5.071, 4.933, 4.325], [7.257, 10.751, 6.084], [10.036, 0.222, 0.932], [3.279, 3.923, 10.016], [8.696, 9.941, 10.381], [3.678, 8.132, 10.652], [11.104, 8.405, 9.763], [6.516, 9.879, 3.138], [0.71, 10.258, 5.295], [8.188, 1.907, 2.457], [1.495, 7.775, 3.53]]}}, "run_times": ["melt and quench on the learned potential PET-MAD-S 1.6 (with VASP's single points, to correct its pressure), 6 runs (97 to 104 atoms): 6,384 to 11,569 s each on 4 vCPUs (AMD EPYC).", "r²SCAN+rVV10 relaxation in VASP, 6 runs (97 to 104 atoms): 627 to 2,889 s each on 16 vCPUs (AMD EPYC, Intel Xeon).", "r²SCAN response to a field in VASP, with no result: 6,718 s on 16 vCPUs (Intel Xeon).", "r²SCAN+rVV10 elastic constants in VASP, 6 runs (97 to 104 atoms): 944 to 1,423 s each on 16 vCPUs (AMD EPYC, Intel Xeon).", "HSE06 levels in VASP, 4 runs (97 to 104 atoms): 254 to 413 s each on 16 vCPUs (AMD EPYC, Intel Xeon).", "r²SCAN optical spectrum in VASP, 4 runs (97 to 104 atoms): 914 to 1,332 s each on 16 vCPUs (AMD EPYC).", "r²SCAN response to a field in VASP, 3 runs (97 to 104 atoms): 3,254 to 6,627 s each on 16 vCPUs (AMD EPYC).", "r²SCAN response to a field in VASP (again, by damped steps, as the Born charges had missed their sum rule), 2 runs (97 to 100 atoms): 4,919 to 4,959 s each on 16 vCPUs (AMD EPYC).", "r²SCAN+rVV10 force constants in VASP, 3 runs (97 to 104 atoms): 721 to 1,517 s each on 16 vCPUs (AMD EPYC, Intel Xeon)."]}